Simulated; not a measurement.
{"formula": "GdScGe", "space_group": "I4/mmm", "property": "electric field gradients and quadrupole couplings", "method": {"name": "r²SCAN", "program": "dft", "known_error": "In our tests on 74 crystals, none a known magnet or with a U, 83 quadrupole couplings lay typically 10% from the measured ones, but small ones can be far off, and in four salts with nearly degenerate d orbitals Fe's Mössbauer splittings were mostly 1.6 to 3 times too large."}, "notes": ["The gradients are for atoms at rest. Vzz is the tensor's principal value of largest size. A coupling is the size of eQVzz/h, for the isotope's tabulated quadrupole moment Q (Stone, IAEA, INDC(NDS)-0833, 2021).", "Spin–orbit coupling is left out, which can move the gradients at and beside Gd. In our tests it moved some heavy elements' by next to nothing, and Bi's in Bi₂Se₃ by over half.", "The gradient at Gd is less sure than the known error says: in our tests on three metals, Gd's was 0.4 to 1.6 times the measured one.", "The gradients are those of the magnetic state, whose order, uneven filling of the orbitals or slight distortion can give a site a gradient or an asymmetry that the structure's symmetry forbids. Where it makes a site's atoms differ, the largest is given. An NQR line leaves out the hyperfine field of that order, which would split it.", "The remaining notes are on the crystal's structure and ground state.", "A real form can lie above another if it is made at high pressure or temperature. DFT can also misrank two forms, as r²SCAN puts rutile above anatase, and hcp Co above bcc.", "r²SCAN can choose the wrong magnetic order in a metal."], "caution": "Some of these results are doubtful; see the notes after them.", "structure": {"cell": {"a": 4.25, "c": 15.673}, "sites": [["Gd", "4e", 0, 0, 0.1782], ["Sc", "4c", 0, 0.5, 0], ["Ge", "4e", 0, 0, 0.3753]], "relaxed_in": "r²SCAN", "starting_structure": "a calculated one from the Materials Project"}, "values": {"sites": {"Gd": {"Vzz_1e21_V_per_m2": -4.56, "asymmetry": 0.0, "isotope": "155Gd", "quadrupole_coupling_size_MHz": 140, "highest_NQR_line_MHz": 70.0}, "Sc": {"Vzz_1e21_V_per_m2": -1.54, "asymmetry": 0.87, "Vzz_axis": "along c", "isotope": "45Sc", "quadrupole_coupling_size_MHz": 8.21, "highest_NQR_line_MHz": 1.62}, "Ge": {"Vzz_1e21_V_per_m2": -0.89, "asymmetry": 0.0, "isotope": "73Ge", "quadrupole_coupling_size_MHz": 4.21, "highest_NQR_line_MHz": 0.701}}}, "ground_state": {"method": "r²SCAN", "program": "dft", "energy_above_hull_meV_per_atom": 21, "magnetic_order": "ferromagnetic"}, "notes_on_the_results": {"notes": ["At Gd and Ge, a coarser mesh of k-points may change the gradient by up to a quarter, or by 0.04 × 10²¹ V/m² where it is small.", "Where the asymmetry is near 1, Vzz's sign and axis say little.", "The remaining notes are on the crystal's structure and ground state.", "The crystal lies 21 meV per atom above another structure of this formula, one from our own calculations in space group Pnma."]}, "run_times": {"this_property": ["r²SCAN single point with electric field gradients, 2 runs (6 atoms, spin-polarised): 41 s (3,087 k-points) and 42 s (1,600 k-points) on 16 vCPUs."]}}